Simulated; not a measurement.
{"formula": "Nb2CuZn", "space_group": "P4/mmm", "property": "relaxed structure and formation energy", "method": {"name": "r²SCAN", "program": "dft", "known_error": "On alloys and other crystals with few anions or none in our tests, it missed measured formation enthalpies by 0.05 eV per atom and volumes by 1.5% on average. Its competing phases and elements may have used any of our builds. Put on one zero, their energies agreed within 0.13 meV per atom in nine of ten, but about one magnetic run in fifty ended in another state."}, "notes": ["A learned potential took the relaxation's first steps, and DFT finished it. No distortion of lower symmetry was looked for, except any that an order of spins or orbitals brings, so the crystal may be unstable against one.", "The hull is built from a list of measured and predicted phases of these elements, in the same method. Most of those were relaxed by a learned potential and then loosely by DFT, which in a few left the potential's cell as it was.", "In our tests the cohesive energies of 22 transition metals missed by 0.4 eV per atom on average, and a compound carries its elements' errors in proportion.", "The states at the Fermi level are averaged over about 0.1 eV.", "The formation energy is relative to bcc Nb, fcc Cu and hcp Zn.", "Our list of phases has no other structure of this formula, so none was compared."], "structure": {"cell": {"a": 3.971, "c": 3.894}, "sites": [["Nb", "2e", 0, 0.5, 0.5], ["Cu", "1a", 0, 0, 0], ["Zn", "1c", 0.5, 0.5, 0]], "relaxed_in": "r²SCAN", "before_relaxation": {"source": "a calculated one from the Alexandria database", "space_group": "P4/mmm", "cell": {"a": 4.012, "c": 3.917}, "sites": [["Nb", "2e", 0, 0.5, 0.5], ["Cu", "1a", 0, 0, 0], ["Zn", "1c", 0.5, 0.5, 0]]}}, "values": {"formation_energy_eV_per_atom": -0.009, "energy_above_hull_meV_per_atom": 94, "cohesive_energy_eV_per_atom": 4.57, "band_gap_eV": 0.0, "states_at_fermi_level_per_eV_per_atom": 0.83, "unenhanced_sommerfeld_coefficient_mJ_per_K2_per_mol_of_atoms": 1.96, "density_g_per_cm3": 8.51, "volume_Å3_per_atom": 15.35, "magnetic_order": "none", "dimensions_of_bonding": 3, "is_polar": false, "nearest_neighbours_Å": {"Nb–Cu": 2.78, "Nb–Zn": 2.78}, "neighbours": {"Nb": "4 Cu at 2.78 Å, 4 Zn at 2.78 Å and 4 Nb at 2.81 Å [cuboctahedron]", "Cu": "8 Nb at 2.78 Å and 4 Zn at 2.81 Å [cuboctahedron]", "Zn": "8 Nb at 2.78 Å and 4 Cu at 2.81 Å [cuboctahedron]"}, "shortest_distances_of_other_pairs_Å": {"Cu–Cu": 3.89, "Zn–Zn": 3.89}, "lowest_mixture_of_other_formulas": [{"formula": "Nb6Zn7", "space_group": "R-3m", "share_of_atoms": 0.464, "formation_energy_eV_per_atom": -0.204, "structure_is_from": "the Materials Project"}, {"formula": "NbCu2", "space_group": "P6/mmm", "share_of_atoms": 0.375, "formation_energy_eV_per_atom": -0.02, "structure_is_by_analogy": true}, {"formula": "Nb", "share_of_atoms": 0.161}], "energy_above_that_mixture_meV_per_atom": 94}, "notes_on_the_results": {"notes": ["No lower state came from starting with parallel or opposed spins."]}, "run_times": {"relaxation_and_ground_state": ["The learned potential PET-MAD, first guess at the structure, which DFT may not use (4 atoms): 15 s on 4 vCPUs (AMD EPYC).", "r²SCAN single point, 12 runs: from 6 s (4 atoms, 588 k-points, light settings) to 23 s (8 atoms, 300 k-points, spin-polarised, light settings) on 4 vCPUs (Intel Xeon), summing to 2.4 min.", "r²SCAN relaxation (4 atoms, 588 k-points, 6 steps): 18 s on 4 vCPUs (Intel Xeon).", "r²SCAN relaxation (4 atoms, 3,528 k-points, 5 steps): 13 s on 16 vCPUs (Intel Xeon).", "r²SCAN single point with band energies (4 atoms, 686 k-points, bands at 307 k-points): 25 s on 4 vCPUs (Intel Xeon).", "Together these used 17 vCPU-minutes."]}}